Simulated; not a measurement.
{"series": "The asymmetric 61.9° boundary (1 -5 5)/(-7 -1 1) (Σ17) in cubic conductors", "what_changes": "the conductor", "about": "These values are gathered from the members' own records, and the series may have further members that aren't given here. A pair of members is compared in the methods that have both. The methods disagree on it if two put it in opposite orders, each by more than any stated margin, and it's otherwise too close to tell if one is within that margin. Signs are counted likewise. A percentage is null where the mean size is within the margin. Agreement between methods doesn't show that they're right.", "quantities": [{"quantity": "the specific resistance at 300 K, in fΩ m²", "methods_and_checks": [{"for": ["Cu (fcc)", "Ag (fcc)", "Al (fcc)", "Au (fcc)", "Ir (fcc)", "Mo (bcc)", "Nb (bcc)", "Rh (fcc)", "Ta (bcc)", "W (bcc)"], "about": "Plane-wave DFT, of one flat boundary in a small repeat, which r²SCAN relaxed from learned potentials' proposals. A resistance is from the Landauer transmission, and leaves out the perfect crystals' ballistic one. This method missed its lab check. As a share of what measured polycrystals show for each boundary crossed, which is itself uncertain by up to twofold, the median resistance of three to five clean general boundaries was about 110% in Al, 30% in Cu and 30% in Ni. Against less certain measurements it was about 110% in Ag, 50% in Au and 90% in Mo. In Zn the search gave too few boundaries to compare. Earlier studies by this method missed too, as real boundaries in bulk metals resisted more than the calculated ones. These energies haven't been compared with measurements."}, {"for": ["Al3Li (L12)", "Al3Lu (L12)", "Al3Sc (L12)", "AuAl2 (fluorite)", "CoSi2 (fluorite)", "IrAl (CsCl type)", "Mo3Al (A15)", "Mo3Si (A15)", "Ni3Si (L12)", "NiAl (CsCl type)", "NiSi2 (fluorite)", "OsAl (CsCl type)", "PtAl2 (fluorite)", "RhAl (CsCl type)", "RuAl (CsCl type)", "ScAl (CsCl type)", "Zr3Al (L12)"], "about": "Plane-wave DFT, of one flat boundary in a small repeat, which r²SCAN relaxed from learned potentials' proposals. A resistance is from the Landauer transmission, and leaves out the perfect crystals' ballistic one. We found no usable measurement of the resistance of a boundary or fault in such a compound. On elemental metals' clean boundaries this method missed its lab check, as in earlier studies, since real polycrystals resisted up to several times as much. These energies haven't been compared with measurements."}, {"for": ["CoAl (CsCl type)"], "about": "A resistance is from the Landauer transmission, and leaves out the perfect crystals' ballistic one. We found no usable measurement of the resistance of a boundary or fault in such a compound. On elemental metals' clean boundaries this method missed its lab check, as in earlier studies, since real polycrystals resisted up to several times as much. These energies haven't been compared with measurements."}, {"for": ["Ni (fcc)"], "about": "A resistance is from the Landauer transmission, and leaves out the perfect crystals' ballistic one. In a magnet each spin's resistance is found alone, and the two are combined in parallel. This method missed its lab check. As a share of what measured polycrystals show for each boundary crossed, which is itself uncertain by up to twofold, the median resistance of three to five clean general boundaries was about 110% in Al, 30% in Cu and 30% in Ni. Against less certain measurements it was about 110% in Ag, 50% in Au and 90% in Mo. In Zn the search gave too few boundaries to compare. Earlier studies by this method missed too, as real boundaries in bulk metals resisted more than the calculated ones. These energies haven't been compared with measurements."}], "members": [{"member": "Cu (fcc)", "r²SCAN": 0.145, "PBEsol": 0.145, "LAK": 0.148}, {"member": "Ag (fcc)", "r²SCAN": 0.149, "PBEsol": 0.161, "LAK": 0.142}, {"member": "Al (fcc)", "r²SCAN": 0.375, "PBEsol": 0.331, "LAK": 0.386}, {"member": "Al3Li (L12)", "r²SCAN": 0.843, "PBEsol": 0.786, "LAK": 0.892}, {"member": "Al3Lu (L12)", "note": "Atoms in the middle between the two boundaries lie up to 0.2 Å from the crystal's sites, so the junction is strained where it meets the perfect crystals, and a longer cell may give other values.", "r²SCAN": 1.78, "PBEsol": 1.73, "LAK": 1.78}, {"member": "Al3Sc (L12)", "note": "Atoms in the middle between the two boundaries lie up to 0.2 Å from the crystal's sites, so the junction is strained where it meets the perfect crystals, and a longer cell may give other values. In r²SCAN another form, within 0.01 J/m² of this one, resists 15% more.", "r²SCAN": 1.77, "PBEsol": 1.75, "LAK": 1.77}, {"member": "Au (fcc)", "r²SCAN": 0.194, "PBEsol": 0.204, "LAK": 0.187, "PBEsol+SOC": 0.222}, {"member": "AuAl2 (fluorite)", "r²SCAN": 1.29, "PBEsol": 1.23, "LAK": 1.3, "PBEsol+SOC": 1.64}, {"member": "CoAl (CsCl type)"}, {"member": "CoSi2 (fluorite)", "note": "Atoms in the middle between the two boundaries lie up to 0.2 Å from the crystal's sites, so the junction is strained where it meets the perfect crystals, and a longer cell may give other values. In r²SCAN another form, within 0.01 J/m² of this one, resists 27% less. In r²SCAN, PBEsol and LAK: a crystal's potential in the slab strays from its bulk's by over 0.15 eV somewhere, so the slab may be too short.", "r²SCAN": 2.97, "PBEsol": 2.86, "LAK": 3.09}, {"member": "Ir (fcc)", "r²SCAN": 0.484, "PBEsol": 0.475, "LAK": 0.508, "PBEsol+SOC": 0.519}, {"member": "IrAl (CsCl type)", "note": "In r²SCAN, PBEsol, LAK and PBEsol+SOC: a crystal's potential in the slab strays from its bulk's by over 0.15 eV somewhere, so the slab may be too short.", "r²SCAN": 9.51, "PBEsol": 8.31, "LAK": 11.4, "PBEsol+SOC": 9.08}, {"member": "Mo (bcc)", "note": "In r²SCAN another form, within 0.02 J/m² of this one, resists 6% more. In PBEsol: a crystal's potential in the slab strays from its bulk's by over 0.15 eV somewhere, so the slab may be too short.", "r²SCAN": 0.952, "PBEsol": 0.898, "LAK": 1.02}, {"member": "Mo3Al (A15)", "note": "Atoms in the middle between the two boundaries lie up to 0.3 Å from the crystal's sites, so the junction is strained where it meets the perfect crystals, and a longer cell may give other values. In r²SCAN, PBEsol and LAK: a crystal's potential in the slab strays from its bulk's by over 0.15 eV somewhere, so the slab may be too short.", "r²SCAN": 2.87, "PBEsol": 2.85, "LAK": 2.85}, {"member": "Mo3Si (A15)", "note": "In r²SCAN, PBEsol and LAK: a crystal's potential in the slab strays from its bulk's by over 0.15 eV somewhere, so the slab may be too short.", "r²SCAN": 1.75, "PBEsol": 1.73, "LAK": 1.78}, {"member": "Nb (bcc)", "note": "Atoms in the middle between the two boundaries lie up to 0.2 Å from the crystal's sites, so the junction is strained where it meets the perfect crystals, and a longer cell may give other values. In r²SCAN and PBEsol: a crystal's potential in the slab strays from its bulk's by over 0.15 eV somewhere, so the slab may be too short.", "r²SCAN": 0.672, "PBEsol": 0.652, "LAK": 0.696}, {"member": "Ni (fcc)"}, {"member": "Ni3Si (L12)", "note": "In r²SCAN another form, within 0.04 J/m² of this one, resists 26% less. In r²SCAN, for the cell, the program warned of unconfirmed nonmagnetic state.", "r²SCAN": 11.5, "PBEsol": 13.0, "LAK": 10.2}, {"member": "NiAl (CsCl type)", "r²SCAN": 0.752, "PBEsol": 0.721, "LAK": 0.792}, {"member": "NiSi2 (fluorite)", "note": "In PBEsol: a crystal's potential in the slab strays from its bulk's by over 0.15 eV somewhere, so the slab may be too short.", "r²SCAN": 3.83, "PBEsol": 3.1, "LAK": 4.23}, {"member": "OsAl (CsCl type)", "note": "In r²SCAN another form, within 0.02 J/m² of this one, resists 15% more.", "r²SCAN": 1.95, "PBEsol": 1.84, "LAK": 2.05, "PBEsol+SOC": 1.88}, {"member": "PtAl2 (fluorite)", "note": "Atoms in the middle between the two boundaries lie up to 0.2 Å from the crystal's sites, so the junction is strained where it meets the perfect crystals, and a longer cell may give other values. In r²SCAN another form, within 0.04 J/m² of this one, resists 14% less. In PBEsol and PBEsol+SOC: a crystal's potential in the slab strays from its bulk's by over 0.15 eV somewhere, so the slab may be too short.", "r²SCAN": 1.31, "PBEsol": 1.25, "LAK": 1.32, "PBEsol+SOC": 1.46}, {"member": "Rh (fcc)", "r²SCAN": 0.335, "PBEsol": 0.345, "LAK": 0.321}, {"member": "RhAl (CsCl type)", "note": "In r²SCAN another form, within 0.05 J/m² of this one, resists 28% less.", "r²SCAN": 6.18, "PBEsol": 5.82, "LAK": 6.8}, {"member": "RuAl (CsCl type)", "note": "Fewer than two of the independent searches ended on a form that r²SCAN puts within 0.03 J/m² of this one, so a lower one may well exist. In r²SCAN and PBEsol: a crystal's potential in the slab strays from its bulk's by over 0.15 eV somewhere, so the slab may be too short.", "r²SCAN": 2.15, "PBEsol": 2.04, "LAK": 2.29}, {"member": "ScAl (CsCl type)", "note": "Fewer than two of the independent searches ended on a form that r²SCAN puts within 0.03 J/m² of this one, so a lower one may well exist. One or more candidates' relaxations gave no sound result. Atoms in the middle between the two boundaries lie up to 0.3 Å from the crystal's sites, so the junction is strained where it meets the perfect crystals, and a longer cell may give other values. The disturbed atoms spread over 14 Å, which leaves on average only 1 Å of undisturbed crystal between one boundary and the next, so thicker grains may give other values. In r²SCAN, PBEsol and LAK: a crystal's potential in the slab strays from its bulk's by over 0.15 eV somewhere, so the slab may be too short.", "r²SCAN": 3.78, "PBEsol": 3.85, "LAK": 3.84}, {"member": "Ta (bcc)", "note": "Atoms in the middle between the two boundaries lie up to 0.2 Å from the crystal's sites, so the junction is strained where it meets the perfect crystals, and a longer cell may give other values. In r²SCAN, PBEsol, LAK and PBEsol+SOC: a crystal's potential in the slab strays from its bulk's by over 0.15 eV somewhere, so the slab may be too short.", "r²SCAN": 0.754, "PBEsol": 0.711, "LAK": 0.825, "PBEsol+SOC": 0.725}, {"member": "W (bcc)", "note": "Fewer than two of the independent searches ended on a form that r²SCAN puts within 0.03 J/m² of this one, so a lower one may well exist.", "r²SCAN": 1.62, "PBEsol": 1.46, "LAK": 2.06, "PBEsol+SOC": 1.83}, {"member": "Zr3Al (L12)", "note": "Atoms in the middle between the two boundaries lie up to 0.2 Å from the crystal's sites, so the junction is strained where it meets the perfect crystals, and a longer cell may give other values. In r²SCAN another form, within 0.04 J/m² of this one, resists 5% more. In r²SCAN and PBEsol: a crystal's potential in the slab strays from its bulk's by over 0.15 eV somewhere, so the slab may be too short.", "r²SCAN": 3.14, "PBEsol": 3.04, "LAK": 3.17}]}, {"quantity": "the energy, in J/m²", "methods_and_checks": [{"for": ["Cu (fcc)", "Ag (fcc)", "Al (fcc)", "Au (fcc)", "Ir (fcc)", "Mo (bcc)", "Nb (bcc)", "Rh (fcc)", "Ta (bcc)", "W (bcc)"], "about": "Plane-wave DFT, of one flat boundary in a small repeat, which r²SCAN relaxed from learned potentials' proposals. A resistance is from the Landauer transmission, and leaves out the perfect crystals' ballistic one. This method missed its lab check. As a share of what measured polycrystals show for each boundary crossed, which is itself uncertain by up to twofold, the median resistance of three to five clean general boundaries was about 110% in Al, 30% in Cu and 30% in Ni. Against less certain measurements it was about 110% in Ag, 50% in Au and 90% in Mo. In Zn the search gave too few boundaries to compare. Earlier studies by this method missed too, as real boundaries in bulk metals resisted more than the calculated ones. These energies haven't been compared with measurements."}, {"for": ["Al3Li (L12)", "Al3Lu (L12)", "Al3Sc (L12)", "AuAl2 (fluorite)", "CoSi2 (fluorite)", "IrAl (CsCl type)", "Mo3Al (A15)", "Mo3Si (A15)", "Ni3Si (L12)", "NiAl (CsCl type)", "NiSi2 (fluorite)", "OsAl (CsCl type)", "PtAl2 (fluorite)", "RhAl (CsCl type)", "RuAl (CsCl type)", "ScAl (CsCl type)", "Zr3Al (L12)"], "about": "Plane-wave DFT, of one flat boundary in a small repeat, which r²SCAN relaxed from learned potentials' proposals. A resistance is from the Landauer transmission, and leaves out the perfect crystals' ballistic one. We found no usable measurement of the resistance of a boundary or fault in such a compound. On elemental metals' clean boundaries this method missed its lab check, as in earlier studies, since real polycrystals resisted up to several times as much. These energies haven't been compared with measurements."}, {"for": ["CoAl (CsCl type)"], "about": "A resistance is from the Landauer transmission, and leaves out the perfect crystals' ballistic one. We found no usable measurement of the resistance of a boundary or fault in such a compound. On elemental metals' clean boundaries this method missed its lab check, as in earlier studies, since real polycrystals resisted up to several times as much. These energies haven't been compared with measurements."}, {"for": ["Ni (fcc)"], "about": "A resistance is from the Landauer transmission, and leaves out the perfect crystals' ballistic one. In a magnet each spin's resistance is found alone, and the two are combined in parallel. This method missed its lab check. As a share of what measured polycrystals show for each boundary crossed, which is itself uncertain by up to twofold, the median resistance of three to five clean general boundaries was about 110% in Al, 30% in Cu and 30% in Ni. Against less certain measurements it was about 110% in Ag, 50% in Au and 90% in Mo. In Zn the search gave too few boundaries to compare. Earlier studies by this method missed too, as real boundaries in bulk metals resisted more than the calculated ones. These energies haven't been compared with measurements."}], "members": [{"member": "Cu (fcc)", "r²SCAN": 0.64, "PBEsol": 0.67, "RPBE": 0.53}, {"member": "Ag (fcc)", "r²SCAN": 0.37, "PBEsol": 0.44, "RPBE": 0.29}, {"member": "Al (fcc)", "r²SCAN": 0.46, "PBEsol": 0.4, "RPBE": 0.35}, {"member": "Al3Li (L12)", "r²SCAN": 0.45, "PBEsol": 0.44, "RPBE": 0.4}, {"member": "Al3Lu (L12)", "note": "Atoms in the middle between the two boundaries lie up to 0.2 Å from the crystal's sites, so the junction is strained where it meets the perfect crystals, and a longer cell may give other values.", "r²SCAN": 0.75, "PBEsol": 0.74, "RPBE": 0.6}, {"member": "Al3Sc (L12)", "note": "Atoms in the middle between the two boundaries lie up to 0.2 Å from the crystal's sites, so the junction is strained where it meets the perfect crystals, and a longer cell may give other values. In r²SCAN another form, within 0.01 J/m² of this one, resists 15% more.", "r²SCAN": 0.82, "PBEsol": 0.8, "RPBE": 0.69}, {"member": "Au (fcc)", "r²SCAN": 0.28, "PBEsol": 0.37, "RPBE": 0.23}, {"member": "AuAl2 (fluorite)", "r²SCAN": 0.88, "PBEsol": 0.79, "RPBE": 0.7}, {"member": "CoAl (CsCl type)"}, {"member": "CoSi2 (fluorite)", "note": "Atoms in the middle between the two boundaries lie up to 0.2 Å from the crystal's sites, so the junction is strained where it meets the perfect crystals, and a longer cell may give other values. In r²SCAN another form, within 0.01 J/m² of this one, resists 27% less. In r²SCAN, PBEsol and LAK: a crystal's potential in the slab strays from its bulk's by over 0.15 eV somewhere, so the slab may be too short.", "r²SCAN": 1.13, "PBEsol": 1.04, "RPBE": 0.89}, {"member": "Ir (fcc)", "r²SCAN": 1.28, "PBEsol": 1.37, "RPBE": 1.16}, {"member": "IrAl (CsCl type)", "note": "In r²SCAN, PBEsol, LAK and PBEsol+SOC: a crystal's potential in the slab strays from its bulk's by over 0.15 eV somewhere, so the slab may be too short.", "r²SCAN": 1.66, "PBEsol": 1.6, "RPBE": 1.39}, {"member": "Mo (bcc)", "note": "In r²SCAN another form, within 0.02 J/m² of this one, resists 6% more. In PBEsol: a crystal's potential in the slab strays from its bulk's by over 0.15 eV somewhere, so the slab may be too short.", "r²SCAN": 1.98, "PBEsol": 1.94, "RPBE": 1.77}, {"member": "Mo3Al (A15)", "note": "Atoms in the middle between the two boundaries lie up to 0.3 Å from the crystal's sites, so the junction is strained where it meets the perfect crystals, and a longer cell may give other values. In r²SCAN, PBEsol and LAK: a crystal's potential in the slab strays from its bulk's by over 0.15 eV somewhere, so the slab may be too short.", "r²SCAN": 2.06, "PBEsol": 2.07, "RPBE": 1.86}, {"member": "Mo3Si (A15)", "note": "In r²SCAN, PBEsol and LAK: a crystal's potential in the slab strays from its bulk's by over 0.15 eV somewhere, so the slab may be too short.", "r²SCAN": 1.84, "PBEsol": 1.85, "RPBE": 1.62}, {"member": "Nb (bcc)", "note": "Atoms in the middle between the two boundaries lie up to 0.2 Å from the crystal's sites, so the junction is strained where it meets the perfect crystals, and a longer cell may give other values. In r²SCAN and PBEsol: a crystal's potential in the slab strays from its bulk's by over 0.15 eV somewhere, so the slab may be too short.", "r²SCAN": 1.05, "PBEsol": 1.13, "RPBE": 1.02}, {"member": "Ni (fcc)"}, {"member": "Ni3Si (L12)", "note": "In r²SCAN another form, within 0.04 J/m² of this one, resists 26% less. In r²SCAN, for the cell, the program warned of unconfirmed nonmagnetic state.", "r²SCAN": 1.1, "PBEsol": 1.11, "RPBE": 0.92}, {"member": "NiAl (CsCl type)", "r²SCAN": 1.22, "PBEsol": 1.12, "RPBE": 1.0}, {"member": "NiSi2 (fluorite)", "note": "In PBEsol: a crystal's potential in the slab strays from its bulk's by over 0.15 eV somewhere, so the slab may be too short.", "r²SCAN": 0.85, "PBEsol": 0.78, "RPBE": 0.7}, {"member": "OsAl (CsCl type)", "note": "In r²SCAN another form, within 0.02 J/m² of this one, resists 15% more.", "r²SCAN": 1.46, "PBEsol": 1.46, "RPBE": 1.29}, {"member": "PtAl2 (fluorite)", "note": "Atoms in the middle between the two boundaries lie up to 0.2 Å from the crystal's sites, so the junction is strained where it meets the perfect crystals, and a longer cell may give other values. In r²SCAN another form, within 0.04 J/m² of this one, resists 14% less. In PBEsol and PBEsol+SOC: a crystal's potential in the slab strays from its bulk's by over 0.15 eV somewhere, so the slab may be too short.", "r²SCAN": 0.79, "PBEsol": 0.63, "RPBE": 0.69}, {"member": "Rh (fcc)", "r²SCAN": 1.07, "PBEsol": 1.17, "RPBE": 0.96}, {"member": "RhAl (CsCl type)", "note": "In r²SCAN another form, within 0.05 J/m² of this one, resists 28% less.", "r²SCAN": 1.76, "PBEsol": 1.76, "RPBE": 1.51}, {"member": "RuAl (CsCl type)", "note": "Fewer than two of the independent searches ended on a form that r²SCAN puts within 0.03 J/m² of this one, so a lower one may well exist. In r²SCAN and PBEsol: a crystal's potential in the slab strays from its bulk's by over 0.15 eV somewhere, so the slab may be too short.", "r²SCAN": 1.63, "PBEsol": 1.63, "RPBE": 1.46}, {"member": "ScAl (CsCl type)", "note": "Fewer than two of the independent searches ended on a form that r²SCAN puts within 0.03 J/m² of this one, so a lower one may well exist. One or more candidates' relaxations gave no sound result. Atoms in the middle between the two boundaries lie up to 0.3 Å from the crystal's sites, so the junction is strained where it meets the perfect crystals, and a longer cell may give other values. The disturbed atoms spread over 14 Å, which leaves on average only 1 Å of undisturbed crystal between one boundary and the next, so thicker grains may give other values. In r²SCAN, PBEsol and LAK: a crystal's potential in the slab strays from its bulk's by over 0.15 eV somewhere, so the slab may be too short.", "r²SCAN": 0.62, "PBEsol": 0.66, "RPBE": 0.52}, {"member": "Ta (bcc)", "note": "Atoms in the middle between the two boundaries lie up to 0.2 Å from the crystal's sites, so the junction is strained where it meets the perfect crystals, and a longer cell may give other values. In r²SCAN, PBEsol, LAK and PBEsol+SOC: a crystal's potential in the slab strays from its bulk's by over 0.15 eV somewhere, so the slab may be too short.", "r²SCAN": 1.36, "PBEsol": 1.37, "RPBE": 1.26}, {"member": "W (bcc)", "note": "Fewer than two of the independent searches ended on a form that r²SCAN puts within 0.03 J/m² of this one, so a lower one may well exist.", "r²SCAN": 2.61, "PBEsol": 2.5, "RPBE": 2.33}, {"member": "Zr3Al (L12)", "note": "Atoms in the middle between the two boundaries lie up to 0.2 Å from the crystal's sites, so the junction is strained where it meets the perfect crystals, and a longer cell may give other values. In r²SCAN another form, within 0.04 J/m² of this one, resists 5% more. In r²SCAN and PBEsol: a crystal's potential in the slab strays from its bulk's by over 0.15 eV somewhere, so the slab may be too short.", "r²SCAN": 0.7, "PBEsol": 0.73, "RPBE": 0.65}]}]}